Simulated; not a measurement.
{"formula": "Ag5AsSe4", "space_group": "P1", "property": "band gap under pressure", "method": {"name": "r²SCAN+rVV10, from cells of slightly less and more volume with the shape and atoms relaxed, at 0 K", "program": "dft", "known_error": "In our tests of r²SCAN on nine mostly stiff crystals without moments, the gap's dE/d ln V was on average 1.0 eV from the measured one and its dE/dP 7 meV per GPa, though a soft crystal's error per GPa can be many times that."}, "notes": ["The remaining notes are on the crystal's structure and ground state.", "r²SCAN+rVV10 puts Cu's and Ag's filled d levels too high, so such a compound's gap is typically 0.6 to 1.1 eV too narrow, and can close."], "caution": "Some of these results are doubtful; see the notes after them.", "structure": {"cell": {"a": 4.361, "b": 6.647, "c": 7.8, "alpha": 94.12, "beta": 91.54, "gamma": 80.26}, "sites": [["Ag", "1a", 0, 0, 0], ["Ag", "1a", -0.3231, 0.2963, 0.6479], ["Ag", "1a", 0.2505, 0.983, 0.6653], ["Ag", "1a", 1.1072, 0.5625, 0.8159], ["Ag", "1a", 0.4352, -0.0041, 0.2994], ["As", "1a", 0.1121, 0.5599, 0.3138], ["Se", "1a", -0.0777, 0.2426, 0.3501], ["Se", "1a", 0.4154, 0.2237, 0.9179], ["Se", "1a", 0.8449, 0.7511, 0.5593], ["Se", "1a", 0.7465, 0.7, 0.0988]], "relaxed_in": "r²SCAN+rVV10", "starting_structure": "a calculated one from the Alexandria database"}, "values": {"gap_slope_with_pressure_meV_per_GPa": null, "gap_slope_with_log_volume_eV": null, "least_direct_gap_slope_with_log_volume_eV": null, "hydrostatic_bulk_modulus_GPa": 30.8}, "ground_state": {"method": "r²SCAN+rVV10", "program": "dft", "energy_above_hull_meV_per_atom": 28, "band_gap_eV": 1.06, "magnetic_order": "none"}, "notes_on_the_results": {"notes": ["With 2% less and more volume (steps of 0.02 in ln V), and the shape and atoms relaxed, the pressure changes by +0.63 and −0.60 GPa, which is a bulk modulus of 30.8 GPa. Each 1% of volume changes a by 0.38%, b by 0.53% and c by 0.19%, and the angles too.", "The r²SCAN+rVV10 gap changes by −45 meV when squeezed and by +32 meV when stretched. Those make no single slope. The squeezed side alone gives a dE/d ln V of 2.26 eV and the stretched side 1.60, and neither counts as a result.", "The least direct gap changes by −43 meV when squeezed and by +29 meV when stretched. Those make no single slope. The squeezed side alone gives a dE/d ln V of 2.15 eV and the stretched side 1.47, and neither counts as a result.", "The remaining notes are on the crystal's structure and ground state.", "The crystal's relaxation moved far from the starting structure."]}, "run_times": {"this_property": ["r²SCAN+rVV10 relaxation in a fixed cell, 11 runs (10 atoms, 180 k-points): from 54 s (4 steps) to 89 s (7 steps) on 16 vCPUs (AMD EPYC), summing to 13 min.", "r²SCAN+rVV10 single point with band energies, 3 runs (10 atoms, 48 k-points, bands at 81 k-points): 12 to 14 s each on 16 vCPUs (AMD EPYC), summing to 39 s.", "Together these used 3.6 vCPU-hours."]}}